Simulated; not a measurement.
{"formula": "Ba20Ru11IrO48", "space_group": "Pm", "property": "relaxed structure and formation energy", "method": {"name": "r²SCAN", "program": "dft", "known_error": "On oxides and halides in our tests, it missed measured formation enthalpies by 0.07 eV per atom and volumes by 1% on average. Its competing phases and elements may have used any of our builds. Put on one zero, their energies agreed within 0.13 meV per atom in nine of ten, but about one magnetic run in fifty ended in another state."}, "notes": ["A learned potential took the relaxation's first steps, and DFT finished it. No distortion of lower symmetry was looked for, except any that an order of spins or orbitals brings, so the crystal may be unstable against one.", "The values with spin–orbit coupling rest on a further run, with no atom moved and the spins started along c. All the others leave it out.", "The hull is built from a list of measured and predicted phases of these elements, in the same method. Most of those were relaxed by a learned potential and then loosely by DFT, which in a few left the potential's cell as it was.", "In our tests the cohesive energies of 22 transition metals missed by 0.4 eV per atom on average, and a compound carries its elements' errors in proportion.", "A label such as Ba1 counts that element's sites, in the structure's order.", "The formation energy is relative to bcc Ba, hcp Ru, fcc Ir and O₂ molecules.", "Our list of phases has no other structure of this formula, so none was compared.", "The magnetic orders were compared without spin–orbit coupling, which is strong on Ru, and can change which is lowest.", "r²SCAN can choose the wrong magnetic order, or give one to a crystal that really has none."], "caution": "Some of these results are doubtful; see the notes after them.", "structure": {"cell": {"a": 10.917, "b": 5.89, "c": 19.745, "beta": 90.06}, "sites": [["Ba", "1a", 0, 0, 0], ["Ba", "1a", 0.0127, 0, 0.6238], ["Ba", "1a", 0.1524, 0, 0.4306], ["Ba", "1a", 0.1716, 0, 0.8277], ["Ba", "1a", 0.3105, 0, 0.2241], ["Ba", "1a", 0.4992, 0, 0.0086], ["Ba", "1a", 0.5127, 0, 0.3849], ["Ba", "1a", 0.6526, 0, 0.5778], ["Ba", "1a", 0.6704, 0, 0.1805], ["Ba", "1a", 0.8101, 0, 0.7846], ["Ba", "1b", 0.0848, 0.5, 0.2844], ["Ba", "1b", 0.2223, 0.5, 0.6812], ["Ba", "1b", 0.2439, 0.5, 0.0786], ["Ba", "1b", 0.3816, 0.5, 0.8847], ["Ba", "1b", 0.3953, 0.5, 0.5096], ["Ba", "1b", 0.5844, 0.5, 0.724], ["Ba", "1b", 0.7219, 0.5, 0.3277], ["Ba", "1b", 0.7423, 0.5, 0.9307], ["Ba", "1b", 0.8816, 0.5, 0.1236], ["Ba", "1b", 0.8961, 0.5, 0.4994], ["Ru", "1a", 0.3184, 0, 0.5817], ["Ru", "1a", 0.4134, 0, 0.6971], ["Ru", "1a", 0.5035, 0, 0.8242], ["Ru", "1a", 0.8188, 0, 0.4268], ["Ru", "1a", 0.9133, 0, 0.3113], ["Ru", "1a", 1.0033, 0, 0.1843], ["Ru", "1b", 0.0762, 0.5, 0.9272], ["Ru", "1b", 0.3913, 0.5, 0.3249], ["Ru", "1b", 0.5743, 0.5, 0.0818], ["Ru", "1b", 0.8908, 0.5, 0.6845], ["Ru", "1b", 0.9812, 0.5, 0.8117], ["Ir", "1b", 0.4811, 0.5, 0.1962], ["O", "1a", 0.0887, 0, 0.2772], ["O", "1a", 0.2334, 0, 0.6742], ["O", "1a", 0.388, 0, 0.8944], ["O", "1a", 0.4151, 0, 0.5021], ["O", "1a", 0.5888, 0, 0.7313], ["O", "1a", 0.7334, 0, 0.3343], ["O", "1a", 0.8878, 0, 0.1139], ["O", "1a", 0.9158, 0, 0.5064], ["O", "1b", 0.1611, 0.5, 0.8345], ["O", "1b", 0.3073, 0.5, 0.2298], ["O", "1b", 0.4795, 0.5, 1.0018], ["O", "1b", 0.5057, 0.5, 0.3956], ["O", "1b", 0.6609, 0.5, 0.1746], ["O", "1b", 0.8057, 0.5, 0.7775], ["O", "1b", 0.979, 0.5, 0.0065], ["O", "1b", 1.0059, 0.5, 0.6141], ["O", "2c", 0.1005, 0.2336, 0.1494], ["O", "2c", 0.1803, 0.2709, 0.9595], ["O", "2c", 0.2143, 0.2294, 0.5495], ["O", "2c", 0.2927, 0.2667, 0.3587], ["O", "2c", 0.3896, 0.2241, 0.7707], ["O", "2c", 0.4401, 0.234, 0.6248], ["O", "2c", 0.4557, 0.2594, 0.1231], ["O", "2c", 0.5036, 0.2741, 0.2712], ["O", "2c", 0.6008, 0.2332, 0.8592], ["O", "2c", 0.6793, 0.2724, 0.0495], ["O", "2c", 0.7149, 0.2294, 0.4591], ["O", "2c", 0.7934, 0.2666, 0.6497], ["O", "2c", 0.8896, 0.2241, 0.2377], ["O", "2c", 0.9402, 0.2341, 0.3836], ["O", "2c", 0.9547, 0.2659, 0.8839], ["O", "2c", 1.0049, 0.276, 0.738]], "relaxed_in": "r²SCAN", "before_relaxation": {"source": "a guess, made by putting other elements into another crystal's structure, and relaxing or resizing it with learned potentials", "space_group": "Pm", "cell": {"a": 10.885, "b": 5.896, "c": 19.711, "beta": 90.01}, "sites": [["Ba", "1a", 0, 0, 0], ["Ba", "1a", 0.0021, 0, 0.6196], ["Ba", "1a", 0.1435, 0, 0.4262], ["Ba", "1a", 0.1635, 0, 0.8297], ["Ba", "1a", 0.3014, 0, 0.2161], ["Ba", "1a", 0.4957, 0, 0.002], ["Ba", "1a", 0.5028, 0, 0.3799], ["Ba", "1a", 0.6418, 0, 0.5724], ["Ba", "1a", 0.6602, 0, 0.171], ["Ba", "1a", 0.8009, 0, 0.7854], ["Ba", "1b", 0.0773, 0.5, 0.2841], ["Ba", "1b", 0.2134, 0.5, 0.6719], ["Ba", "1b", 0.2371, 0.5, 0.0732], ["Ba", "1b", 0.3749, 0.5, 0.8802], ["Ba", "1b", 0.3799, 0.5, 0.5015], ["Ba", "1b", 0.577, 0.5, 0.7157], ["Ba", "1b", 0.7127, 0.5, 0.3265], ["Ba", "1b", 0.7355, 0.5, 0.9281], ["Ba", "1b", 0.874, 0.5, 0.1198], ["Ba", "1b", 0.8784, 0.5, 0.498], ["Ru", "1a", 0.3091, 0, 0.5765], ["Ru", "1a", 0.4048, 0, 0.6937], ["Ru", "1a", 0.4934, 0, 0.8175], ["Ru", "1a", 0.8096, 0, 0.4227], ["Ru", "1a", 0.9054, 0, 0.3059], ["Ru", "1a", 0.9926, 0, 0.1817], ["Ru", "1b", 0.0665, 0.5, 0.9223], ["Ru", "1b", 0.3842, 0.5, 0.3155], ["Ru", "1b", 0.5654, 0.5, 0.0786], ["Ru", "1b", 0.8833, 0.5, 0.6821], ["Ru", "1b", 0.9725, 0.5, 0.8057], ["Ir", "1b", 0.472, 0.5, 0.1945], ["O", "1a", 0.0791, 0, 0.2728], ["O", "1a", 0.2285, 0, 0.6695], ["O", "1a", 0.3818, 0, 0.8896], ["O", "1a", 0.402, 0, 0.4949], ["O", "1a", 0.5795, 0, 0.7264], ["O", "1a", 0.7293, 0, 0.3299], ["O", "1a", 0.8797, 0, 0.1102], ["O", "1a", 0.9023, 0, 0.5042], ["O", "1b", 0.1488, 0.5, 0.8293], ["O", "1b", 0.2937, 0.5, 0.2248], ["O", "1b", 0.4711, 0.5, 0.9974], ["O", "1b", 0.4931, 0.5, 0.389], ["O", "1b", 0.6509, 0.5, 0.1711], ["O", "1b", 0.7976, 0.5, 0.7733], ["O", "1b", 0.9714, 0.5, 0.0031], ["O", "1b", 0.9945, 0.5, 0.6098], ["O", "2c", 0.0913, 0.2263, 0.1425], ["O", "2c", 0.1745, 0.2725, 0.9548], ["O", "2c", 0.2016, 0.2277, 0.5437], ["O", "2c", 0.2826, 0.2721, 0.3524], ["O", "2c", 0.385, 0.2274, 0.767], ["O", "2c", 0.4261, 0.2344, 0.62], ["O", "2c", 0.4486, 0.2613, 0.1204], ["O", "2c", 0.4955, 0.2677, 0.2678], ["O", "2c", 0.5935, 0.2267, 0.8565], ["O", "2c", 0.6729, 0.2722, 0.0457], ["O", "2c", 0.7012, 0.2273, 0.4551], ["O", "2c", 0.7826, 0.2732, 0.6444], ["O", "2c", 0.8849, 0.2271, 0.2325], ["O", "2c", 0.9271, 0.234, 0.3793], ["O", "2c", 0.9498, 0.2645, 0.8789], ["O", "2c", 0.9926, 0.2732, 0.7322]]}}, "values": {"formation_energy_eV_per_atom": -2.214, "energy_above_hull_meV_per_atom": 0, "cohesive_energy_eV_per_atom": 5.38, "band_gap_eV": 0.29, "gap_is_direct": false, "least_direct_gap_eV": 0.31, "density_g_per_cm3": 6.3, "volume_Å3_per_atom": 15.87, "magnetic_order": "ferrimagnetic", "kind_of_order_is_decided_in_this_method": true, "net_moment_μB_per_formula_unit": 1.0, "formation_energy_with_spin_orbit_eV_per_atom": -2.216, "band_gap_with_spin_orbit_eV": 0.3, "dimensions_of_bonding": 3, "is_polar": true, "nearest_neighbours_Å": {"Ru–O": 1.87, "Ir–O": 2.01, "Ba–O": 2.55}, "neighbours": {"Ba1 and Ba6": "9 O (7 at 2.56 to 2.96 and 2 at 3.43 to 3.44 Å) and 2 Ru at 3.38 Å [2 more O at 3.95 to 3.97 Å]", "Ba2, Ba7, Ba14 and Ba19": "10 O at 2.55 to 2.97 Å", "Ba3, Ba8, Ba13 and Ba18": "9 O at 2.61 to 3.22 Å", "Ba4, Ba9, Ba12 and Ba17": "12 O at 2.70 to 3.11 Å [BaO₁₂ anticuboctahedron]", "Ba5, Ba10, Ba11 and Ba16": "11 O at 2.63 to 3.10 Å", "Ba15 and Ba20": "7 O at 2.56 to 2.96 Å [2 more O at 3.46 to 3.47 Å]", "Ru1, Ru2, Ru4, Ru5, Ru7 and Ru11": "6 O at 1.88 to 2.09 Å and 1 Ru at 2.50 Å [RuO₆ octahedron, uneven bonds, angles 82 to 96°]", "Ru3, Ru6, Ru8 and Ru10": "6 O at 1.87 to 2.10 Å [RuO₆ octahedron, uneven bonds, angles 78 to 97°]", "Ru9": "6 O at 1.88 to 2.09 Å and 1 Ir at 2.48 Å [RuO₆ octahedron, uneven bonds, angles 86 to 93°]", "Ir": "6 O (4 at 2.01 and 2 at 2.04 Å) and 1 Ru at 2.48 Å [IrO₆ octahedron, angles 83 to 96°]", "O1, O5, O14, O21, O22, O29, O30, O31 and O32": "2 Ru at 1.98 to 2.10 Å (75 to 83° apart) and 4 Ba at 2.63 to 3.11 Å", "O2, O6 and O9": "2 Ru at 2.02 to 2.05 Å (76° apart) and 4 Ba (1 at 2.60 to 2.61 and 3 at 2.95 to 3.11 Å)", "O3, O7, O12, O16, O18, O19, O20, O26, O27 and O28": "1 Ru at 1.87 to 1.88 Å and 4 Ba at 2.56 to 3.10 Å", "O4, O8, O11 and O15": "1 Ru at 1.89 Å and 5 Ba (1 at 2.55 and 4 at 2.96 to 3.22 Å)", "O10, O23 and O24": "1 Ir at 2.01 to 2.04 Å, 1 Ru at 2.09 to 2.10 Å (Ir–O–Ru 74 to 83°) and 4 Ba at 2.66 to 3.06 Å", "O13": "1 Ir at 2.01 Å, 1 Ru at 2.06 Å (Ir–O–Ru 75°) and 4 Ba (1 at 2.61, 2 at 2.95 and 1 at 3.10 Å)", "O17 and O25": "1 Ru at 1.87 Å and 5 Ba at 2.62 to 3.44 Å"}, "shortest_distances_of_other_pairs_Å": {"Ba–Ir": 3.48, "Ba–Ba": 3.86}, "lowest_mixture_of_other_formulas": [{"formula": "Ba5Ru3O12", "space_group": "Pnma", "share_of_atoms": 0.875, "formation_energy_eV_per_atom": -2.221, "structure_is_by_analogy": true}, {"formula": "Ba4RuIr2O10", "space_group": "Cmc2_1", "share_of_atoms": 0.064, "formation_energy_eV_per_atom": -2.049, "structure_is_by_analogy": true}, {"formula": "Ba2IrO5", "space_group": "Pnma", "share_of_atoms": 0.04, "formation_energy_eV_per_atom": -2.066, "structure_is_from": "Alexandria"}, {"formula": "Ba5Ru2O10", "space_group": "C222_1", "share_of_atoms": 0.021, "formation_energy_eV_per_atom": -2.357, "structure_is_by_analogy": true}], "energy_above_that_mixture_meV_per_atom": -8}, "notes_on_the_results": {"notes": ["Through its 7 to 12 O, each Ba shares faces with 1 to 8 Ba, 2 to 6 Ru and 0 to 2 Ir, edges with 0 to 7 Ba, and corners with 5 to 9 Ba, 0 to 4 Ru and 0 to 2 Ir. Through its 6 O, each Ru shares faces with 6 to 7 Ba, 0 to 2 Ru and 0 to 1 Ir, and corners with 4 to 6 Ba. Through its 6 O, Ir shares faces with 6 Ba and 2 Ru, and corners with 6 Ba.", "The Ba₅Ru₂O₁₀ in the mixture lies 10 meV per atom below a measured form, which is in space group P6_3/mmc (COD 4030644).", "The relaxed crystal is itself among the listed phases, one built by analogy with a form of Ba₂₀PtRu₁₁O₄₈.", "The band gap runs from the top of the valence bands at the zone-boundary point k = (0.5, 0, −0.5) in the minority spin to the bottom of the conduction bands at the zone-boundary point k = (0, 0.5, 0) in the other. The least direct gap within one spin lies at the zone-boundary point k = (0.5, 0, −0.5). Here k is in the reciprocal axes of the conventional cell.", "Spin–orbit coupling changes the gap by at most a third, and on average narrows the direct gaps by under a third of the least one, so the bands are taken not to be inverted by it. Its band edges weren't searched for again with spin–orbit coupling, so its gap with that may be too wide.", "Without a U, the gap in r²SCAN of a compound with moments on an open d shell can be several times too narrow."]}, "run_times": {"relaxation_and_ground_state": ["The learned potential PET-MAD, first guess at the structure, which DFT may not use (80 atoms): 38 s on 4 vCPUs (AMD EPYC).", "r²SCAN single point, 67 runs: from 41 s (80 atoms, 12 k-points, light settings) to 22 min (160 atoms, 20 k-points, spin-polarised) on 16 vCPUs, summing to 4.0 h.", "r²SCAN relaxation, 7 runs (spin-polarised): from 3.8 min (80 atoms, 18 k-points, 8 steps) to 13 min (160 atoms, 15 k-points, 8 steps) on 16 vCPUs (Intel Xeon), summing to 58 min.", "r²SCAN single point with band energies, 3 runs (80 atoms, spin-polarised): from 4.0 min (12 k-points, bands at 15 k-points) to 15 min (40 k-points, bands at 55 k-points) on 16 vCPUs (Intel Xeon), summing to 32 min.", "r²SCAN+SOC single point with band energies (80 atoms, 12 k-points, bands at 15 k-points): 13 min on 16 vCPUs (Intel Xeon).", "Together these used 91 vCPU-hours."]}}